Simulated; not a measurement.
{"formula": "Cs2CrO4", "space_group": "Pnma", "property": "relaxed structure and ground state", "method": {"name": "r²SCAN", "program": "VASP 6.6.1", "in_general": "The crystal is relaxed with density functional theory in VASP, a plane-wave PAW code, using r²SCAN, a meta-GGA functional, with spin. DFT starts from a learned potential's guess (PET-MAD or PET-OMat) where that lies near the starting structure, and from the starting structure too where the guess goes far. A few collinear magnetic orders are tried wherever a moment survives, and the relaxation keeps the starting symmetry unless such an order lowers it. All this is at 0 K, for perfectly ordered crystals, without zero-point energy, spin–orbit coupling, a Hubbard U or long-range dispersion forces. VASP gives the energies, forces and stresses, and our own optimiser moves the atoms and the cell, with the stress corrected for the finite cutoff."}, "structure": {"cell": {"a": 8.453, "b": 6.295, "c": 11.204}, "sites": [["Cs", "4c", 0.0154, 0.25, 0.1944], ["Cs", "4c", 0.3319, 0.25, 0.9101], ["Cr", "4c", 0.2636, 0.25, 0.5803], ["O", "4c", 0.207, 0.25, 0.4396], ["O", "4c", 0.4573, 0.25, 0.5882], ["O", "8d", 0.1937, 0.0362, 0.646]], "relaxed_in": "r²SCAN", "starting_structure": "a measured one from the Crystallography Open Database", "before_relaxation": {"space_group": "Pnma", "cell": {"a": 8.363, "b": 6.226, "c": 11.135}, "sites": [["Cs", "4c", 0.019, 0.25, 0.2], ["Cs", "4c", 0.322, 0.25, 0.917], ["Cr", "4c", 0.242, 0.25, 0.583], ["O", "4c", 0.178, 0.25, 0.447], ["O", "4c", 0.433, 0.25, 0.583], ["O", "8d", 0.178, 0.039, 0.65]]}}, "values": {"volume_Å3_per_atom": 21.29, "density_g_per_cm3": 4.25, "formation_energy_eV_per_atom": -2.175, "cohesive_energy_eV_per_atom": 4.47, "band_gap_eV": 3.49, "least_direct_gap_eV": 3.5, "magnetic_order": "none"}, "measured": ["Measured at an unlisted temperature: a = 8.363 Å, b = 6.226 Å and c = 11.135 Å (Miller, Zeitschrift für Kristallographie, 1938; COD 1010443). Cells that old were often given in kX units, and so may be 0.2% too short. The relaxed volume is 2.8% larger. In the measured cell, the relaxed fractional coordinates put every atom within 0.26 Å of its measured place."], "notes_on_the_results": {"notes": ["Relaxed Cs₂CrO₄: space group Pnma, 28 atoms in the primitive cell, 21.29 Å³ per atom, 4.25 g/cm³", "Neighbours: Cs1 has 9 O at 3.01 to 3.37 Å. Cs2 has 11 O at 3.17 to 3.76 Å and 4 Cr (1 at 3.65, 1 at 3.74 and 2 at 3.77 Å) [2 more O at 4.46 Å]. Cr has 4 O (3 at 1.64 and 1 at 1.65 Å) [CrO₄ tetrahedron]. O1 has 1 Cr at 1.65 Å and 5 Cs (4 at 3.01 to 3.19 and 1 at 3.59 Å). O2 has 1 Cr at 1.64 Å and 5 Cs at 3.17 to 3.76 Å. O3 has 1 Cr at 1.64 Å and 5 Cs at 3.09 to 3.45 Å.", "DFT ends in this structure both from the starting structure and from a learned potential's guess.", "Formation energy: −2.175 eV per atom, from bcc Cs (space group Im-3m), antiferromagnetic bcc Cr (space group Im-3m) and O₂ molecules.", "Cohesive energy: 4.47 eV per atom, from free atoms. The elements' own are Cs 0.69, Cr 3.47, O 2.81.", "Magnetism: no moments survive from a start with parallel spins.", "Band gap (r²SCAN): 3.49 eV, indirect, from a point near k = (0, 0.3, 0) to Γ. At their nearest, the two edges' k-points lie 0.30 Å⁻¹ apart. The least direct gap is 3.50 eV, at Γ. Here k is in the reciprocal axes of the conventional cell."]}, "run_times": {"this_calculation": ["The learned potential PET-OMat, first guess at the structure, which DFT may not use (28 atoms): 9 s on 4 vCPUs (AMD EPYC).", "VASP, r²SCAN single point, 2 runs (28 atoms, 12 k-points, spin-polarised, light settings): 21 to 22 min each on 4 vCPUs (Intel Xeon).", "VASP, r²SCAN single point (28 atoms, 36 k-points): 8.3 min on 16 vCPUs (AMD EPYC).", "The learned potential PET-OMat, finite-difference Hessian to precondition DFT's relaxation, 2 runs (28 atoms): 11 to 13 s each on 4 vCPUs (AMD EPYC).", "VASP, r²SCAN relaxation, 2 runs (28 atoms): 12 min (12 k-points, 3 steps) and 21 min (8 k-points, 6 steps) on 16 vCPUs (AMD EPYC).", "VASP, r²SCAN single point with band energies (28 atoms, 16 k-points, bands at 81 k-points): 35 min on 16 vCPUs (AMD EPYC).", "Together these used 23 vCPU-hours."]}}